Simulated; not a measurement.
{"formula": "Cd2OS", "space_group": "Cm", "property": "large polarons", "method": {"name": "r²SCAN, by Fröhlich's model and Feynman's solution of it, from the band masses, the Born charges and the vibrations at Γ", "program": "dft", "known_error": "In our tests on six simple semiconductors and halides, the electrons' coupling lay within 20% of the value that follows from measurements in five (listed by Devreese, arXiv:cond-mat/0004497) and was half of it in CuCl (whose measured phonon we took from memory), and holes, edges of d or f bands and compounds of Pb, Bi or Po weren't tested."}, "notes": ["Masses are in electron masses, at the polar phonons' energy from each band edge, and α is the Fröhlich coupling. The model leaves out short-range forces, which can trap a carrier whatever its α.", "The remaining notes are on the crystal's structure and ground state.", "The gap of an oxide of Zn, Cd, In or tetravalent Sn in r²SCAN is often half the real one."], "caution": "Some of these results are doubtful; see the notes after them.", "structure": {"cell": {"a": 12.881, "b": 3.899, "c": 6.564, "beta": 102.65}, "sites": [["Cd", "2a", 0, 0, 0], ["Cd", "2a", 0.2127, 0, 0.697], ["Cd", "2a", 0.4479, 0, 0.4121], ["Cd", "2a", 0.7349, 0, 0.1439], ["O", "2a", 0.1714, 0, 0.003], ["O", "2a", 0.9079, 0, 0.2484], ["S", "2a", 0.4148, 0, 0.7768], ["S", "2a", 0.6493, 0, 0.4601]], "relaxed_in": "r²SCAN", "starting_structure": "a calculated one from the Alexandria database"}, "values": {"electron_frohlich_coupling": 0.444, "electron_polaron_binding_meV": 19, "electron_polaron_mass_m_e": 0.13, "hole_frohlich_coupling": 1.42, "hole_polaron_binding_meV": 61, "hole_polaron_mass_m_e": 1.2, "mean_longitudinal_polar_phonon_meV": 43}, "ground_state": {"method": "r²SCAN", "program": "dft", "energy_above_hull_meV_per_atom": 82, "magnetic_order": "none"}, "notes_on_the_results": {"notes": ["ε∞ is 6.16 and ε₀ is 11.3, and 1/ε∞ − 1/ε₀, as a mean over directions, is 0.0733. The longitudinal polar modes that screen most lie between 34 and 57 meV.", "Electrons, at Γ: the conductivity mass is 0.12, and α uses ⟨√m⟩² = 0.11. Summed over the polar modes, α is 0.44, and with a mean phonon of 43 meV the length √(ħ/2mω) is 28.3 Å. The polaron is bound by 19.1 meV, and its mass is 0.13.", "Holes, at Γ: the conductivity mass is 0.75, and α uses ⟨√m⟩² = 1.1. Summed over the polar modes, α is 1.42, and with a mean phonon of 42 meV the length √(ħ/2mω) is 9.0 Å. The polaron is bound by 61.3 meV, and its mass is 1.2. With the band's anisotropy, the coupling adds to the polaron's mass, to first order, as α = 2.64 would in a round band. By direction and band, the masses run from about 0.11 to 13 or more, so one mass stands for them only roughly. The band is no ellipsoid, and by a rough estimate its warping could change the polaron's mass by a tenth to a fifth.", "Each band within 0.12 eV of an edge is calculated out to 0.4 Å⁻¹ from it, and interpolated smoothly between the calculated directions. The conductivity mass is from the carriers' mean squared speed in those bands, by Boltzmann's weights. Their kT is set to two fifths of the phonons' energy, so that a parabolic band's current would be carried at that energy.", "For the coupling and the range of masses, a band is taken as a parabola in each direction, which understates α and the polaron's mass where it flattens further out. Where it doesn't reach the phonons' energy, the parabola is fitted where it comes nearest to that, and is rough. In the coupling, a split-off band counts by its Boltzmann factor at 300 K, or is left out if it's over 0.04 eV away and flat in some direction. A polaron's mass is the conductivity mass times the factor that Feynman's whole solution gives for the ellipsoid that best fits its band.", "With so narrow a calculated gap, ε∞ and a light band's mass can be far off, and the polarons' values with them.", "The remaining notes are on the crystal's structure and ground state.", "Another structure of this formula, one from Alexandria in space group I-42d, lies 10 meV per atom below the crystal."]}, "run_times": {"this_property": ["r²SCAN DFPT Γ-point phonons, permittivity and Born charges with their ground state (8 atoms, 240 k-points, further k-points of its own for the field's response): 2.5 min on 16 vCPUs (AMD EPYC).", "r²SCAN single point with band energies (8 atoms, 128 k-points, bands at 105 k-points): 26 s on 4 vCPUs (AMD EPYC).", "r²SCAN single point with band energies (8 atoms, 128 k-points, bands at 169 k-points): 66 s on 4 vCPUs (Intel Xeon).", "Together these used 46 vCPU-minutes."]}}